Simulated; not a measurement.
{"formula": "Nb2CTeSe", "space_group": "P3m1", "property": "band gap", "method": {"name": "HSE06, without phonons or spin–orbit coupling, but for the values that name the coupling", "program": "dft", "known_error": "In our tests HSE06 closed several narrow gaps, of up to 0.3 eV, and an optical one of 0.75 eV. A zero can also be false where the real crystal has a lower symmetry."}, "notes": ["The calculation keeps the crystal's symmetry, so it could miss a gap that needs orbitals or charges to order, or atoms to pair."], "structure": {"cell": {"a": 3.366, "c": 9.425}, "sites": [["Nb", "1a", 0, 0, 0], ["Nb", "1b", "1/3", "2/3", 0.2412], ["C", "1c", "2/3", "1/3", 0.1241], ["Te", "1a", 0, 0, 0.4612], ["Se", "1b", "1/3", "2/3", 0.8139]], "relaxed_in": "r²SCAN+rVV10", "starting_structure": "a calculated one from the Open Quantum Materials Database"}, "values": {"band_gap_eV": 0.0, "band_gap_with_spin_orbit_eV": 0.0}, "ground_state": {"method": "r²SCAN+rVV10", "program": "dft", "energy_above_hull_meV_per_atom": 0, "band_gap_eV": 0.0, "band_gap_with_spin_orbit_eV": 0.0, "magnetic_order": "none"}, "notes_on_the_results": {"notes": ["The valence and conduction bands overlap, by at least 0.54 eV.", "When HSE06 is made self-consistent with spin–orbit coupling, any gap is still under 0.05 eV."]}, "run_times": {"this_property": ["HSE06 single point with band energies (5 atoms, 192 k-points, bands at 11 k-points): 1.7 min on 16 vCPUs (AMD EPYC).", "HSE06 single point (5 atoms, 192 k-points): 22 s on 16 vCPUs (AMD EPYC).", "HSE06+SOC single point with band energies (5 atoms, 192 k-points, bands at 3 k-points): 3.1 min on 16 vCPUs (AMD EPYC).", "Together these used 83 vCPU-minutes."]}}